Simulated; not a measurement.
{"formula": "KAuF4", "space_group": "I4/mcm", "property": "spin–orbit splittings at the band edges", "method": {"name": "r²SCAN with spin–orbit coupling", "program": "dft", "known_error": "In our tests on 11 semiconductors with no atom heavier than tellurium, r²SCAN's split-off energies were typically 5% under the measured ones (in Carrier and Wei, arXiv:cond-mat/0403409), while its gaps are usually too narrow, and its spin splittings have had only one test against measurement (Sakano et al., arXiv:1205.3005)."}, "notes": ["The bands, and so the gap, were made self-consistent with spin–orbit coupling, with no atom moved.", "The crystal has an inversion, which with time reversal keeps every level twofold, so no band's spins are split.", "Coordinates of k are in the reciprocal axes of the conventional cell.", "The remaining notes are on the crystal's structure and ground state.", "In our tests on compounds of Rh, Ir, Pd, Pt or Au with oxygen or a halogen, the gap in r²SCAN was typically 30 to 50% narrower than HSE06's, which may itself be too wide.", "With spin–orbit coupling a gap in r²SCAN is usually too narrow, so it needn't be nearer the real one than the gap without."], "values": {"r²SCAN_gap_without_the_coupling_eV": 2.94, "r²SCAN_gap_with_the_coupling_eV": 2.83, "valence_top_at": "zone-boundary point k = (0.5, 0.5, 0)", "conduction_bottom_at": "zone-boundary point k = (0.5, 0.5, 0)", "valence_spin_splitting_meV": 0, "valence_spin_splitting_coefficient_α_eV_Å": 0, "conduction_spin_splitting_meV": 0, "conduction_spin_splitting_coefficient_α_eV_Å": 0}, "structure": {"cell": {"a": 5.983, "c": 11.408}, "sites": [["K", "4a", 0, 0, 0.25], ["Au", "4d", 0, 0.5, 0], ["F", "16l", 0.1631, 0.6631, 0.1187]], "relaxed_in": "r²SCAN", "starting_structure": "a measured one from the Crystallography Open Database"}, "ground_state": {"method": "r²SCAN", "program": "dft", "energy_above_hull_meV_per_atom": 0, "magnetic_order": "none"}, "notes_on_the_results": {"notes": ["Without the coupling, neither edge is a threefold level that lies clear of the other bands, so no split-off energy is given."]}, "run_times": {"this_property": ["r²SCAN+SOC single point with band energies (12 atoms, 75 k-points, with a search for the band edges over many further k-points): 6 s on 16 vCPUs (Intel Xeon)."]}}